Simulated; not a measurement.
{"formula": "Sc3Au2Al4", "space_group": "C2/m", "property": "orbital make-up of the electronic states", "method": {"name": "r²SCAN, with Löwdin's projections of the states", "program": "our DFT code", "known_error": "In our tests on 61 crystals, our DFT code and VASP agreed within 0.05 eV on a centre and 1 point on a share nine times in ten, but another choice of orbitals often changes a share by 10 to 60% of itself, and typically moves a centre by 0.1 eV, or by 0.3 for an early metal's d and 0.7 for a metal's p."}, "notes": ["Our DFT code projects the states on free atoms' orbitals, made orthogonal by Löwdin's method, and our own script averages over energy, so counts and shares are approximate.", "A shell's centre is the mean energy of the middle 80% of its filled states, over all its element's atoms, and its marks are the means around their 10% and 90% points. Its count includes its share of the bonds, so a formally empty shell has one too.", "Energies are from the Fermi level, and states are counted down to −12 eV, or −17 for Sc 3d and Al 3p. A shell may have gaps between its marks, so its centre is a mean and needn't be a level. Weight in a distant band can pull a mark far out, and the centre too.", "Densities of states are of both spins, and are converged to about 5%, except beside narrow peaks and in dips. Those at the Fermi level are averaged over about 0.1 eV, so beside a steep edge they take in its tail.", "The rest of the states lies in shells that aren't named, such as most elements' outer s, or in no orbital, as between the atoms. Most metals' empty p shells aren't projected on, so their neighbours' counts and shares take in part of that weight.", "The d shell of Sc is wide enough to take in part of the neighbours' states, so its weight in the filled states and at the Fermi level can be too high.", "These states are calculated without spin–orbit coupling, which would split Au 5d."], "values": {"filled_shells": {"Sc 3d": {"electrons_per_atom": 1.9, "centre_eV": -1.98, "lower_mark_eV": -5.9, "upper_mark_eV": -0.2}, "Au 5d": {"electrons_per_atom": 9.5, "centre_eV": -5.49, "lower_mark_eV": -6.4, "upper_mark_eV": -4.2}, "Al 3p": {"electrons_per_atom": 2.5, "centre_eV": -3.04, "lower_mark_eV": -6.7, "upper_mark_eV": -0.7}}, "states_at_the_fermi_level_per_eV_per_atom": 0.56, "mean_states_per_eV_per_atom_in_ranges_from_the_fermi_level": {"−1.5 to 0 eV": 0.5, "−0.3 to 0 eV": 0.47, "0 to 0.3 eV": 0.62, "0 to 1.5 eV": 0.53}, "shares_at_the_fermi_level_percent": {"Sc 3d": 62, "Al 3p": 20, "Au 5d": 5, "the rest": 13}, "states_at_the_fermi_level_per_eV_per_atom_of_its_element": {"Sc 3d": 1.04, "Au 5d": 0.12, "Al 3p": 0.26}}, "structure": {"cell": {"a": 10.07, "b": 4.449, "c": 8.309, "beta": 116.94}, "sites": [["Sc", "2a", 0, 0, 0], ["Sc", "4i", 0.3334, 0, 0.3344], ["Au", "4i", 0.3906, 0, 0.7227], ["Al", "4i", 0.0446, 0, 0.3757], ["Al", "4i", 0.269, 0, 0.9325]], "relaxed_in": "r²SCAN", "starting_structure": "a calculated one from the Alexandria database"}, "ground_state": {"method": "r²SCAN", "program": "our DFT code", "energy_above_hull_meV_per_atom": 46, "magnetic_order": "none"}, "notes_on_the_results": {"notes": ["Within 1.5 eV of the Fermi level the density of states, per eV and atom and averaged over about 0.1 eV, is highest (0.96) at the upper end of that range. Within 1.5 eV of the Fermi level it is lowest (0.34) at +1.05 eV."]}, "run_times": {"this_property": ["Our DFT code, r²SCAN single point with density of states (9 atoms, 9×9×9 k-mesh, 17×17×17 k-mesh for the density of states): 66 s on 16 vCPUs (AMD EPYC)."]}}